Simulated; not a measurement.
{"formula": "Tl3LaCe2Se6", "space_group": "C2/m", "property": "refractive index and optical absorption", "method": {"name": "r²SCAN+rVV10 by independent particles, moved to HSE06's gap, without excitons, local fields, phonons or spin–orbit coupling", "program": "dft", "known_error": "In our test on PbTe, whose gap spin–orbit coupling nearly closes, this method falsely made it a solar cell of 28% efficiency."}, "notes": ["Spin–orbit coupling, which is left out, splits a partly filled f shell, and may change the gap and this spectrum markedly.", "The onsets share the error of HSE06's gap. We have no test on such magnets, and in our tests on 44 magnetic insulators of 3d metals HSE06 missed the measured gap by 0.7 eV on average.", "Coordinates of k are in the reciprocal axes of the conventional cell.", "The remaining notes are on the crystal's structure and ground state.", "r²SCAN leaves the 4f electron of trivalent Ce at the Fermi level, which can make an insulator a metal. A partly filled 4f shell has several states in r²SCAN, and a calculation can end in one that is up to 0.1 eV per atom above the lowest.", "With spin–orbit coupling a gap in r²SCAN+rVV10 is usually too narrow, so it needn't be nearer the real one than the gap without.", "r²SCAN+rVV10 can choose the wrong magnetic order, or give one to a crystal that really has none."], "caution": "Some of these results are doubtful; see the notes after them.", "values": {"refractive_index_at_long_wavelengths": 2.46, "electronic_permittivity": 6.06, "refractive_index_at_589_nm": 2.59, "birefringence_at_long_wavelengths": 0.005, "birefringence_at_589_nm": 0.001, "abbe_number": null, "onset_of_direct_absorption_at_1_per_μm_eV": 2.59, "onset_above_band_gap_eV": 0.49, "onset_of_direct_absorption_at_10_per_μm_eV": 4.41, "direct_absorption_at_589_nm_per_μm": 0, "efficiency_of_an_ideal_solar_cell_0.5_μm_thick_by_direct_absorption_percent": 4.4}, "structure": {"cell": {"a": 7.539, "b": 13.059, "c": 8.018, "beta": 108.28}, "sites": [["Tl", "2a", 0, 0, 0], ["Tl", "4g", 0, 0.3337, 0], ["La", "2d", 0, 0.5, 0.5], ["Ce", "4h", 0, 0.1667, 0.5], ["Se", "4i", 0.2349, 0, 0.713], ["Se", "8j", 0.2394, 0.3319, 0.7138]], "relaxed_in": "r²SCAN+rVV10", "starting_structure": "a calculated one from the Alexandria database"}, "ground_state": {"method": "r²SCAN+rVV10", "program": "dft", "energy_above_hull_meV_per_atom": 0, "magnetic_order": "antiferromagnetic"}, "notes_on_the_results": {"notes": ["Spin–orbit coupling takes much of r²SCAN+rVV10's gap, so this spectrum, which lacks it, may be far from the real one.", "Every transition is moved up by 1.55 eV, which makes the least direct gap 2.56 eV, as in HSE06. The band gap in HSE06 is 2.10 eV, and without phonons nothing is absorbed between the two.", "The transition across r²SCAN+rVV10's least direct gap, at the zone-boundary point k = (0.5, 0.5, −0.5), is forbidden or nearly so: its Kane energy 2|p|²/m is under 0.01 eV. The first transition at that point whose mean Kane energy is 1 eV or more lies 2.52 eV higher.", "Some polarisation reaches 1 per μm at 2.58 eV, but from 2.67 to 2.92 eV none does, and only at 3.15 eV do they all. The first polarisation lies along b and the last perpendicular to the ab plane, 90° apart. In between, the strongest absorption falls back to 0.00 per μm, at 2.79 eV.", "Up to 10 eV, the mean ε₂, smoothed by 0.1 eV, has a peak of 14 at 6.3 eV.", "The mean index rises by 0.1300 from 656 to 486 nm, for an Abbe number of 12.2, which doesn't count, since the crystal absorbs at or near those wavelengths.", "Sunlight (AM1.5G) offers 12.5 mA/cm² above the band gap of 2.10 eV, of which a film 500 nm thick on a mirror, with no reflection at its front, absorbs 2.7 by direct transitions. With only the radiative loss of a perfect absorber with that gap, a film's efficiency would be 4.4%. With so indirect a gap a real film also absorbs with a phonon's help, as silicon does, and could be far more efficient. That is as uncertain as the absorption near the edge.", "The shift exceeds the gap that it corrects, so the strength of the absorption near the edge is uncertain. Where that absorption is strong, the index is uncertain too, even at long wavelengths. In a magnet one shift for all transitions is crude, and those within an ion's own shell, which colour many such crystals, are missing. With Tl, spin–orbit coupling could lower the edge by anything from almost nothing to about 1.2 eV, and no value from this spectrum is corrected for that. If p, d or f levels of Tl form a band edge, spin–orbit coupling mixes them, which can brighten a weak or forbidden transition, though not one that parity forbids, and can shrink the spread between polarisations. r²SCAN+rVV10 misplaces the f levels of La and Ce, so the transitions from or to them are unreliable.", "A weaker band lies below the main absorption, and the onset at 1 per μm may be either's.", "The remaining notes are on the crystal's structure and ground state.", "Beside the open 4f shell of trivalent Ce, the gap in r²SCAN+rVV10 usually opens at the 4f levels, and one of this size was typically a third of HSE06's in our tests."]}, "run_times": {"this_property": ["HSE06 single point with band energies, with its SCF unconverged, 2 runs (12 atoms, 3×3×3 k-mesh, bands at 5 k-points, spin-polarised): 2.4 to 3.9 min each on 16 vCPUs (Intel Xeon).", "PBEsol+U single point, 2 runs (12 atoms, 8 k-points, spin-polarised): 27 s to 2.7 min each on 4 vCPUs (Intel Xeon).", "PBEsol+U search for the lowest filling of the orbitals (12 atoms, 8 k-points, spin-polarised, light settings): 2.2 min on 4 vCPUs (Intel Xeon).", "HSE06 single point with band energies (12 atoms, 3×3×3 k-mesh, bands at 5 k-points, spin-polarised): 6.5 min on 16 vCPUs (Intel Xeon).", "r²SCAN+rVV10 single point with independent-particle optics, 2 runs (12 atoms, 108 k-points, spin-polarised): 5.8 min (1 k-point for the optics, 56 empty bands) and 31 min (102 empty bands, k·p interpolation between the k-points) on 16 vCPUs (Intel Xeon).", "Together these used 13 vCPU-hours."]}}